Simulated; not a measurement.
{"formula": "Sr2Fe2(PO4)3F2", "space_group": "P-1", "property": "band gap and magnetic moments under pressure", "method": {"name": "r²SCAN+U (U = 2.5 eV on Fe), from cells of slightly less and more volume with the shape and atoms relaxed, at 0 K", "program": "dft", "known_error": "In our tests of r²SCAN on nine mostly stiff crystals without moments, the gap's dE/d ln V was on average 1.0 eV from the measured one and its dE/dP 7 meV per GPa, though a soft crystal's error per GPa can be many times that, and those tests say nothing of a magnet's slopes."}, "notes": ["The remaining notes are on the crystal's structure and ground state.", "In our tests on oxides, the gap in r²SCAN with a U missed measured ones by 0.5 eV on average, and was about as often too wide as too narrow.", "r²SCAN+U can choose the wrong magnetic order, or give one to a crystal that really has none."], "values": {"gap_slope_with_pressure_meV_per_GPa": 21.7, "gap_slope_with_log_volume_eV": -1.45, "least_direct_gap_slope_with_log_volume_eV": -1.81, "log_moment_slope_with_log_volume": 0.34, "hydrostatic_bulk_modulus_GPa": 66.5}, "structure": {"cell": {"a": 7.953, "b": 8.552, "c": 8.958, "alpha": 101.69, "beta": 114.37, "gamma": 90.38}, "sites": [["Sr", "2i", 0.1133, 0.3019, 0.4216], ["Sr", "2i", 0.2969, 0.7985, 0.4252], ["Fe", "2i", 0.1852, 0.426, 0.8345], ["Fe", "2i", 0.3329, 0.0766, 0.1647], ["P", "2i", 0.049, 0.7456, -0.0011], ["P", "2i", 0.2686, 0.0439, 0.7597], ["P", "2i", 0.4768, 0.4361, 0.2307], ["O", "2i", 0.0093, 0.6488, 0.1077], ["O", "2i", 0.1466, 0.8992, 0.6292], ["O", "2i", 0.1256, 0.2049, 0.1352], ["O", "2i", 0.1433, 0.6551, 0.8943], ["O", "2i", 0.1738, 0.8908, 0.1342], ["O", "2i", 0.1892, 0.1988, 0.7096], ["O", "2i", 0.2916, 0.0393, 0.936], ["O", "2i", 0.3239, 0.4843, 0.7076], ["O", "2i", 0.3792, 0.4098, 0.0398], ["O", "2i", 0.3768, 0.5311, 0.3236], ["O", "2i", 0.4629, 0.0501, 0.7546], ["O", "2i", 0.4932, 0.7346, 0.7277], ["F", "2i", 0.0421, 0.5835, 0.3933], ["F", "2i", 0.3481, 0.1057, 0.4158]], "relaxed_in": "r²SCAN+U (U = 2.5 eV on Fe)", "starting_structure": "a calculated one from the Materials Project"}, "ground_state": {"method": "r²SCAN+U", "program": "dft", "energy_above_hull_meV_per_atom": 35, "band_gap_eV": 0.18, "magnetic_order": "antiferromagnetic"}, "notes_on_the_results": {"notes": ["With 1% less and more volume (steps of 0.01 in ln V), and the shape and atoms relaxed, in the same magnetic order, the pressure changes by +0.68 and −0.65 GPa, which is a bulk modulus of 66.5 GPa. Each 1% of volume changes a by 0.56%, b by 0.27% and c by 0.30%, and the angles too.", "The r²SCAN+U gap changes by +14 meV when squeezed and by −15 meV when stretched, so dE/d ln V is −1.45 eV and dE/dP is 21.7 meV per GPa.", "The least direct gap changes by +18 meV when squeezed and by −19 meV when stretched, so its dE/d ln V is −1.81 eV and its dE/dP is 27.2 meV per GPa.", "The integral of the spin density's size, which is 0.47 μB per atom, changes by −0.33% when squeezed and by +0.36% when stretched, so d ln m/d ln V is 0.34."]}, "run_times": {"this_property": ["r²SCAN+U relaxation in a fixed cell, 11 runs (84 atoms, 40 k-points, spin-polarised): from 2.6 min (2 steps) to 7.5 min (7 steps) on 16 vCPUs, summing to 51 min.", "r²SCAN+U single point with band energies, 3 runs (84 atoms, 40 k-points, bands at 106 k-points, spin-polarised): 7.2 to 7.6 min each on 16 vCPUs (Intel Xeon), summing to 22 min.", "Together these used 19 vCPU-hours."]}}